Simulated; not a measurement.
{"formula": "LaScPt2Zn2", "space_group": "P-3m1", "property": "Bader charges", "method": {"name": "r²SCAN, with Bader's analysis of the density", "program": "our DFT code", "known_error": "In our tests on over 100 crystals, our DFT code's and VASP's mean charges of an element differed by 0.01 e in the median, and by about 0.3 e at most, in perchlorates, where our DFT code's match a calculation with all the electrons."}, "notes": ["A Bader charge is not an oxidation state: in a salt it's usually smaller, and in an alloy it also counts how the atoms share the space.", "Our own script averages the atoms' charges, and gives any maximum of the density on a bond between two like atoms of a non-metal or metalloid to those atoms.", "Electrons between the atoms, as in an electride, count as an atom's unless the density has a maximum there.", "The values leave out spin–orbit coupling."], "structure": {"cell": {"a": 4.422, "c": 6.974}, "sites": [["La", "1a", 0, 0, 0], ["Sc", "1b", 0, 0, 0.5], ["Pt", "2d", "1/3", "2/3", 0.2939], ["Zn", "2d", "1/3", "2/3", 0.6948]], "relaxed_in": "r²SCAN", "starting_structure": "a calculated one from the Alexandria database"}, "values": {"mean_charges_e": {"La": 1.6, "Sc": 1.62, "Pt": -1.64, "Zn": 0.02}, "mean_basin_volumes_Å3": {"La": 22.3, "Sc": 10.7, "Pt": 27.2, "Zn": 15.3}}, "ground_state": {"method": "r²SCAN", "program": "our DFT code", "energy_above_hull_meV_per_atom": 35, "magnetic_order": "none"}, "run_times": {"this_property": ["Our DFT code, r²SCAN single point with Bader charges (6 atoms, 847 k-points): 20 s on 4 vCPUs (AMD EPYC)."]}}